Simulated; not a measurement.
{"formula": "K2RhCl2F4", "space_group": "I4/mmm", "property": "magnetocrystalline anisotropy and orbital moments", "method": {"name": "r²SCAN with spin–orbit coupling", "program": "dft", "known_error": "Our tests hardly cover such a crystal, and so don't give its error."}, "notes": ["These values belong to the calculated collinear order, which may well not be the real one, and another order would have others.", "With 4d and 5d ions we have set three insulators against measurements, whose sizes are uncertain by a factor of two or three. For SrRu₂O₆ and NaOsO₃ r²SCAN gave the measured easy axis, but a smaller size, by up to about five times, or fifteen with canting left out. For (NH₄)₂ReF₆, with rubidium standing in for its ammonium, it gave about twice the size that a powder's susceptibility suggests, and the other sign.", "The finest k-mesh has 343 points, with a smearing of 0.05 eV.", "The anisotropy is for 0 K, and includes the dipolar energy.", "The remaining notes are on the crystal's structure and ground state.", "r²SCAN can choose the wrong magnetic order, or give one to a crystal that really has none."], "caution": "Some of these results are doubtful; see the notes after them.", "structure": {"cell": {"a": 6.403, "c": 8.502}, "sites": [["K", "4d", 0, 0.5, 0.25], ["Rh", "2a", 0, 0, 0], ["Cl", "4e", 0, 0, 0.2736], ["F", "8h", 0.2108, 0.2108, 0]], "relaxed_in": "r²SCAN", "starting_structure": "a calculated one from the Alexandria database"}, "values": {"spin_magnetisation_T": 0.07}, "ground_state": {"method": "r²SCAN", "program": "dft", "energy_above_hull_meV_per_atom": 28, "magnetic_order": "ferromagnetic", "kind_of_order_is_decided_in_this_method": false}, "notes_on_the_results": {"notes": ["These values may be far off, even in sign, since it is an insulator whose Rh has 3 of one spin's d orbitals, and 2 of the other's, over 80% full.", "The anisotropy is from self-consistent runs with spin–orbit coupling, since second variation fails for it. In r²SCAN, without the coupling, the spin moments within atomic spheres are Rh 0.60, F 0.06 μB. Without spin–orbit coupling, and on a rough k-mesh, the gap is about 0.5 eV. With the coupling, the narrowest in the self-consistent runs is 0.37 eV.", "The spins come out lying in the plane at right angles to c. Along c they cost 2.26 meV per magnetic atom more, so K = −2.08 MJ/m³.", "No orbital moments are given, since they come from second variation, which fails for this crystal.", "The anisotropy field 2|K|/M would be 78.0 T, but no field, magnetic hardness or energy product is given as a value where μ₀M is under 0.2 T.", "The remaining notes are on the crystal's structure and ground state.", "The magnetic order is undecided, since the lowest states are too close to rank with confidence.", "The gap depends on the order: in r²SCAN and on the same k-points, another state, with opposed spins and no net moment, has a gap that is 0.08 eV wider.", "Without a U, the gap in r²SCAN of a compound with moments on an open d shell can be several times too narrow.", "The ground state leaves out spin–orbit coupling, which is strong on Rh, and can change or remove the moments, and with them the order and any gap."]}, "run_times": {"this_property": ["r²SCAN single point with force-theorem magnetic anisotropy, stopped by an error (9 atoms, 5×5×5 k-mesh, spin-polarised): 13 s on 16 vCPUs (Intel Xeon).", "r²SCAN single point (9 atoms, 5×5×5 k-mesh, spin-polarised): 16 s on 4 vCPUs (Intel Xeon).", "pymatgen, Ewald sums of magnetic dipoles: 1 s on 4 vCPUs (AMD EPYC).", "r²SCAN+SOC single point, 3 runs (9 atoms, 5×5×5 k-mesh): 68 s to 1.8 min each on 4 vCPUs (Intel Xeon), summing to 4.7 min.", "r²SCAN+SOC single point, 3 runs (9 atoms, 7×7×7 k-mesh): 36 to 69 s each on 16 vCPUs (Intel Xeon), summing to 2.9 min.", "Together these used 69 vCPU-minutes."]}}